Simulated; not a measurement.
{"formula": "CaCoSi2O6", "space_group": "C2/c", "property": "surface energy and band edges", "of": {"face": "(1 1 0)", "termination": "O (out of SiO2), with SiO (out of SiO2) at 1.53 Å and O at 1.81 Å beneath it as cut"}, "method": {"name": "r²SCAN+U (U = 2.3 eV on Co) on a slab", "program": "dft", "known_error": "Magnets with a gap are untested, and on ten faces of other crystals ionisation energies were on average 0.8 eV too low in r²SCAN and 0.4 eV off in HSE06, and up to 1.7 and 1.1 too low. No slab in those tests had a U."}, "notes": ["The slab was started in the crystal's magnetic order, and no other was tried at the face.", "The band edges are the crystal's own, and leave out the face's states in the gap.", "The moments are sizes, for each element's outermost atoms, however deep those lie. Each is within a sphere whose radius is about 0.4 of its atom's shortest bond, so a change in that bond at the face changes the value by that alone.", "The cut isn't flat, but goes round some atoms.", "The cut breaks 17.5 Ca–O (2.33 to 2.75 Å) and 5.8 Co–O (2.07 Å) bonds per nm², for the two new faces together.", "The slab is bare and stoichiometric. A learned potential (PET-OMat) chose its cut and starting positions, from which r²SCAN+U relaxed it, with its middle held. A reconstruction may have been missed.", "The remaining notes are on the crystal's structure and ground state.", "In our tests on oxides, the gap in r²SCAN with a U missed measured ones by 0.5 eV on average, and was about as often too wide as too narrow.", "r²SCAN+U can choose the wrong magnetic order, or give one to a crystal that really has none."], "caution": "Some of these results are doubtful; see the notes after them.", "structure": {"cell": {"a": 9.813, "b": 8.951, "c": 5.262, "beta": 105.63}, "sites": [["Ca", "4e", 0, 0.2017, 0.25], ["Co", "4e", 0, 0.5928, 0.25], ["Si", "8f", 0.2129, 0.0927, 0.768], ["O", "8f", 0.1173, 0.4107, 0.1469], ["O", "8f", 0.1388, 0.249, 0.6766], ["O", "8f", 0.1497, 0.0186, 0.004]], "relaxed_in": "r²SCAN+U (U = 2.3 eV on Co)", "starting_structure": "a measured one from the Crystallography Open Database", "slab": {"atoms": 120, "thickness_A": 19.5, "surface_cell": {"a": 5.26, "b": 13.28, "gamma": 101.4}}}, "values": {"surface_energy_J_per_m2": 1.04, "ionisation_energy_eV": 7.18, "electron_affinity_eV": 3.52, "gap_at_face_eV": 3.17, "empty_surface_states_below_conduction_bottom_eV": 0.48, "tensile_surface_stress_averaged_over_directions_N_per_m": 2.3, "outer_atoms_move_out_from_slab_middle_A": {"O": -0.4}, "moment_within_spheres_of_topmost_atoms_μB": {"Co": 2.54}, "their_moment_within_spheres_in_the_crystal_μB": {"Co": 2.63}}, "ground_state": {"method": "r²SCAN+U", "program": "dft", "energy_above_hull_meV_per_atom": 0, "magnetic_order": "antiferromagnetic"}, "notes_on_the_results": {"notes": ["Relaxing moves O atoms by up to 1.0 Å, so the values are of a face that has rearranged, and may no longer end as it was cut.", "A calculation of the band edges in HSE06 failed.", "In the slab's middle, the orbitals that have a U started from the crystal's own filling. Near its faces they went on from a thinner slab's, which had started from that too. The free atoms were slightly shaken. Some or all of the outer Co ions ended in another filling than the crystal's. The outer ions' other fillings weren't searched, and one may lie lower.", "Another cut of this face gives 0.97 J/m²."]}, "run_times": {"this_property": ["The learned potential PET-OMat, first guess at the structure, which DFT may not use (40 atoms): 9 s on 4 vCPUs (Intel Xeon).", "The learned potential PET-OMat, screening and relaxations of candidate slabs, 5 runs: from 9 s (at most 96 atoms) to 18 min (at most 200 atoms, 11 faces) on 16 vCPUs (Intel Xeon), summing to 30 min.", "r²SCAN+U relaxation in a fixed cell, 10 runs (spin-polarised): from 73 s (40 atoms, 32 k-points, 5 steps) to 27 min (80 atoms, 8 k-points, cell with vacuum, 13 steps) on 16 vCPUs (AMD EPYC), summing to 75 min.", "r²SCAN+U single point, 13 runs (spin-polarised): from 15 s (40 atoms, 32 k-points) to 5.0 min (120 atoms, 12 k-points, cell with vacuum) on 16 vCPUs (AMD EPYC), summing to 23 min.", "r²SCAN+U single point with band energies, 5 runs (spin-polarised): from 10 s (40 atoms, 16 k-points, bands at 1 k-point) to 8.8 min (120 atoms, 8 k-points, bands at 22 k-points, cell with vacuum) on 16 vCPUs (AMD EPYC), summing to 26 min.", "HSE06 single point with band energies (40 atoms, 16 k-points, bands at 2 k-points, spin-polarised): 74 s on 16 vCPUs (AMD EPYC).", "HSE06 single point, unfinished, 3 runs (80 atoms, spin-polarised, cell with vacuum): from 10 h to 20 h (both of those: 3 k-points) on 16 vCPUs (AMD EPYC), summing to 40 h.", "HSE06 single point, with its SCF unconverged (80 atoms, 6 k-points, spin-polarised, cell with vacuum): 20 min on 16 vCPUs (AMD EPYC).", "Together these used 687 vCPU-hours.", "These runs were for 4 cuts of its faces together."]}}